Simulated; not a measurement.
{"formula": "GaSe2", "space_group": "Pm", "property": "electric field gradients and quadrupole couplings", "method": {"name": "r²SCAN+rVV10", "program": "dft", "known_error": "In our tests on 74 crystals, 83 quadrupole couplings of various elements lay typically 10% from the measured ones, and within 25% four times in five, though small ones can be far off."}, "notes": ["The gradients are for atoms at rest. Vzz is the tensor's principal value of largest size. A coupling is the size of eQVzz/h, for the isotope's tabulated quadrupole moment Q (Stone, IAEA, INDC(NDS)-0833, 2021). A site's number counts its element's sites in the structure's order."], "caution": "Some of these results are doubtful; see the notes after them.", "structure": {"cell": {"a": 5.867, "b": 3.723, "c": 7.082, "beta": 102.98}, "sites": [["Ga", "1a", 0, 0, 0], ["Ga", "1b", 0.2765, 0.5, 0.7404], ["Se", "1a", 0.2922, 0, 0.4964], ["Se", "1a", 0.4132, 0, 0.9957], ["Se", "1a", 0.9043, 0, 0.3063], ["Se", "1b", 0.8606, 0.5, 0.7764]], "relaxed_in": "r²SCAN+rVV10", "starting_structure": "a calculated one from the Alexandria database"}, "values": {"sites": {"Ga1": {"Vzz_1e21_V_per_m2": -5.25, "asymmetry": 0.03, "Vzz_axis": "towards a neighbouring Se", "isotope": "69Ga", "quadrupole_coupling_size_MHz": 21.7, "highest_NQR_line_MHz": 10.8}, "Ga2": {"Vzz_1e21_V_per_m2": 5.11, "asymmetry": 0.22, "Vzz_axis": "along a (towards a neighbouring Se)", "isotope": "69Ga", "quadrupole_coupling_size_MHz": 21.1, "highest_NQR_line_MHz": 10.7}, "Se1": {"Vzz_1e21_V_per_m2": 35.7, "asymmetry": 0.7}, "Se2": {"Vzz_1e21_V_per_m2": -7.26, "asymmetry": 0.75}, "Se3": {"Vzz_1e21_V_per_m2": -56.7, "asymmetry": 0.93}, "Se4": {"Vzz_1e21_V_per_m2": -5.3, "asymmetry": 0.29}}}, "ground_state": {"method": "r²SCAN+rVV10", "program": "dft", "energy_above_hull_meV_per_atom": 105, "magnetic_order": "none"}, "notes_on_the_results": {"notes": ["By Löwdin's projections, Ga1's p orbital along the axis of Vzz holds 0.60 electrons, and the two across it 0.56 each on average; Ga2's p orbital along the axis of Vzz holds 0.52 electrons, and the two across it 0.59 each on average. These counts move charge from anions to cations, so they compare only between sites with like neighbours, and to about 0.03 electron. In our tests an imbalance of under 0.2 electron followed the gradient poorly.", "Where the asymmetry is near 1, Vzz's sign and axis say little.", "The remaining notes are on the crystal's structure and ground state.", "The crystal's relaxation began in space group P1 with 6 atoms in the primitive cell, and ended within 0.03 Å of the higher symmetry of space group Pm.", "In r²SCAN+rVV10, a gap as narrow as this crystal's is often half the real one, or less."]}, "run_times": {"this_property": ["r²SCAN+rVV10 single point with electric field gradients (6 atoms, 280 k-points): 13 s on 16 vCPUs (AMD EPYC).", "r²SCAN+rVV10 single point (6 atoms, 280 k-points): 18 s on 16 vCPUs (AMD EPYC).", "Together these used 8.3 vCPU-minutes."]}}